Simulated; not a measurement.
{"formula": "NaAuF4", "space_group": "I4/mcm", "property": "band gap", "method": {"name": "HSE06, without phonons or spin–orbit coupling, but for the values that name the coupling", "program": "dft", "known_error": "In our one test on a compound with trivalent Cu, Ag or Au, the mixed-valent AgO, HSE06's gap was a few tenths of an eV narrower than the measured one, though it often overstates other metals' gaps between d levels."}, "notes": ["If this gap lies between the filled and the empty d levels of Au, excitations within that shell can absorb light far below it.", "The change that spin–orbit coupling makes to the gap is from HSE06 made self-consistent with it.", "Coordinates of k are in the reciprocal axes of the conventional cell."], "caution": "The crystal's structure or ground state is in some doubt; see the notes after the results.", "structure": {"cell": {"a": 5.614, "c": 10.438}, "sites": [["Na", "4a", 0, 0, 0.25], ["Au", "4d", 0, 0.5, 0], ["F", "16l", 0.1736, 0.6736, 0.1305]], "relaxed_in": "r²SCAN", "starting_structure": "a measured one from the Crystallography Open Database"}, "values": {"band_gap_eV": 4.24, "gap_type": "direct", "valence_top_at": "zone-boundary point k = (0.5, 0.5, 0)", "conduction_bottom_at": "zone-boundary point k = (0.5, 0.5, 0)", "least_direct_gap_eV": 4.24, "band_gap_with_spin_orbit_eV": 4.22, "least_direct_gap_with_spin_orbit_eV": 4.22}, "ground_state": {"method": "r²SCAN", "program": "dft", "energy_above_hull_meV_per_atom": 0, "band_gap_eV": 2.59, "band_gap_with_spin_orbit_eV": 2.55, "magnetic_order": "none"}, "notes_on_the_results": {"notes": ["In hindsight, the test on AgO probably shows no error of HSE06's.", "The remaining notes are on the crystal's structure and ground state.", "Learned potentials relaxed some other structures of this formula and put them higher, and DFT didn't calculate them, so one may still be lower."]}, "run_times": {"this_property": ["HSE06 single point with band energies, 2 runs (12 atoms): 12 s (3×3×3 k-mesh, bands at 1 k-point) and 19 s (75 k-points, bands at 4 k-points) on 16 vCPUs (AMD EPYC).", "HSE06+SOC single point with band energies (12 atoms, 3×3×3 k-mesh, bands at 1 k-point): 54 s on 16 vCPUs (AMD EPYC).", "Together these used 23 vCPU-minutes."]}}